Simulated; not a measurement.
{"material": "amorphous Si₅₀K₃₀B₁₃Na₇ oxide", "nominal_atomic_percent": {"B": 5.46, "K": 12.61, "Na": 2.94, "O": 57.98, "Si": 21.01}, "how_its_cells_were_made": "The learned potential PET-MAD-S 1.6 cooled 6 melts of about 100 atoms (starting temperature 3600 to 4400 K) at 99 to 120 K/ps, with its pressure corrected to DFT's, to 45% of their starting temperature, and then to 300 K in a few ps. VASP, in r²SCAN+rVV10 without spin, then relaxed each glass's atoms and volume at 0 K. Springs kept the hot anions from pairing. So fast a quench leaves more disorder than a real glass has, and the composition may really crystallise or unmix.", "caution": "Some of these results are doubtful; see the notes after them.", "cells": 6, "density": {"method": "The volume that VASP's r²SCAN+rVV10 gave after the learned potential's quench.", "known_error": "It was 4% from the measured density (root mean square) in 45 oxide glasses and dense films.", "caution": "Some of these results are doubtful; see the notes after them.", "g_per_cm3": 2.27, "notes_on_the_results": {"caution": ["In cell 3, 9.2% of the volume lies over 2.2 Å from any atom, where another cell of this glass has 3%. Such holes can put the density, the conductivity and the dielectric constants far under a dense film's."]}}, "thermal_conductivity": {"method": "Calculated by the harmonic theory of Allen and Feldman, in r²SCAN+rVV10 without spin, by our plane-wave PAW DFT code. That relaxed each cell's atoms again at its volume, to 0.003 eV/Å, and found its force constants by perturbation theory, at 500 eV and Γ. They were interpolated to 4×4×4 wavevectors, with the long-ranged forces of the Born charges. A mode's diffusivity sums its couplings to the others by the heat flux, and we gave that sum's delta function a Gaussian's standard deviation of 1.2 to 1.4 meV, which is four spacings of the lower half of the modes. The modes have Bose–Einstein statistics, and the structure is frozen at every temperature. Anharmonicity, the long free paths of sound waves, any electrons' heat and a film's interfaces are left out.", "known_error": "It usually reads low, and it failed its check on films. For about 55 bulk oxide glasses at room temperature, it gave a median 0.8 of the measured value, and 0.65 to 1.1 for eight in ten. About a quarter of those were measured as diffusivities, which we multiplied by our own heat capacities. For 19 oxide and nitride films the median was 0.8 too, but that range was 0.5 to 1.6, and it predicted the changes between one laboratory's films no better than assuming none. In–Zn and In–Ga–Zn oxides read 0.45 to 0.75, and no oxide of Hf or Zr could be checked. Other temperatures are nearly unchecked, and the cold values can be much lower still, as Si₃N₄'s was at 100 K.", "numerical_tests": "In tests on three to fourteen oxide cells each, other k-points, a higher cutoff or HSE06 moved the value at 300 K by under 2%. Twice the atoms moved Al₂O₃'s by 2%, and SiO₂'s by −1 ± 8%. VASP's force constants, with our own sum, agreed within 3% in two cells.", "at_300_k_w_per_m_k": 0.592, "its_standard_error_over_the_cells": 0.02, "by_cell_at_300_k_w_per_m_k": {"1": 0.564, "2": 0.663, "3": 0.513, "4": 0.643, "5": 0.568, "6": 0.599}, "thermal_diffusivity_at_300_k_mm2_per_s": 0.341, "by_temperature_w_per_m_k": {"100 K": 0.346, "150 K": 0.442, "200 K": 0.508, "250 K": 0.556, "300 K": 0.592, "400 K": 0.642, "500 K": 0.675, "600 K": 0.696}}, "minimum_thermal_conductivity": {"method": "Cahill and Pohl's formula, for comparison, with the speeds of sound from Voigt's averages of VASP's r²SCAN+rVV10 elastic constants. For those a learned potential proposed how the ions follow a strain.", "known_error": "For about 75 oxides and nitrides, the value at 300 K was a median 1.0 times the measured one, and 0.7 to 1.6 for eight in ten. Such cells' Young's moduli average about a fifth under the measured ones, so the speeds are probably a tenth low.", "longitudinal_and_transverse_speeds_km_per_s": [4.59, 2.58], "at_300_k_w_per_m_k": 0.8, "at_high_temperature_w_per_m_k": 0.87}, "thermodynamics": {"method": "Our harmonic sums over the same r²SCAN+rVV10 modes of our DFT code, at constant volume.", "known_error": "They weren't checked against measurements. They leave out anharmonicity, expansion, the glass transition and the configurational entropy.", "heat_capacity_j_per_g_k": {"100 K": 0.35, "150 K": 0.488, "200 K": 0.597, "250 K": 0.687, "300 K": 0.761, "400 K": 0.874, "500 K": 0.95, "600 K": 1.0}, "vibrational_entropy_at_300_k_j_per_k_and_mole_of_atoms": 18.6, "zero_point_energy_mev_per_atom": 91.6}, "vibrations": {"method": "Our sums over the same harmonic r²SCAN+rVV10 modes and Allen–Feldman diffusivities of our DFT code, with the cells pooled. A participation ratio is 1 where all atoms share a mode's energy equally.", "known_error": "They weren't checked against measurements. In four cells of various glasses, VASP's wavenumbers agreed within about 5 cm⁻¹ (root mean square). So small a cell describes the lowest band poorly, and overstates a localised mode's participation ratio.", "columns": ["per cent of the modes", "their mean diffusivity in mm²/s", "per cent of the conductivity at 300 K", "their mean participation ratio at Γ", "per cent of the infrared intensity at Γ, by the Born charges of every cell"], "by_wavenumber_per_cm": {"0 to 100": [11.5, 0.542, 27.8, 0.25, 0.7], "100 to 200": [17.7, 0.413, 31.5, 0.29, 2.5], "200 to 300": [11.4, 0.305, 13.9, 0.35, 2.1], "300 to 400": [10.3, 0.282, 10.4, 0.38, 3.3], "400 to 500": [9.8, 0.262, 8.0, 0.4, 7.7], "500 to 600": [4.9, 0.158, 2.1, 0.27, 2.8], "600 to 700": [5.1, 0.181, 2.0, 0.26, 3.6], "700 to 800": [6.2, 0.173, 1.9, 0.22, 7.1], "800 to 900": [3.6, 0.069, 0.3, 0.12, 6.1], "900 to 1000": [4.6, 0.116, 0.5, 0.13, 19.1], "1000 to 1100": [7.0, 0.179, 0.9, 0.18, 22.0], "1100 to 1200": [5.4, 0.213, 0.7, 0.16, 12.4], "1200 to 1300": [0.7, 0.062, 0.0, 0.04, 2.6], "1300 to 1400": [0.5, 0.059, 0.0, 0.03, 2.4], "1400 to 1500": [0.6, 0.047, 0.0, 0.03, 2.8], "1500 to 1600": [0.4, 0.036, 0.0, 0.02, 1.7], "1900 to 2000": [0.2, 0.009, 0.0, 0.02, 0.8]}}, "dielectric_response": {"method": "Perturbation theory in r²SCAN+rVV10 by our DFT code, on a shifted 2×2×2 mesh, with the ions' part from the harmonic modes at Γ. One soft mode can dominate that part in a cell, so these are medians over every cell.", "known_error": "These weren't themselves checked against measurements. In 356 oxide cells both constants were a median 2% above those of a method in VASP, whose static constant erred by about 25% against measured oxides. That one was 1.6 to 1.8 times too high for five of nine films with much La or Zr, and only 0.4 to 0.6 of the four highest measured constants, those of Nb₂O₅, SrTa₂O₆, LaLuO₃ and a bismuth borate.", "electronic_dielectric_constant": 2.2, "static_dielectric_constant": 5.56, "mean_born_charges_e": {"B": 2.05, "K": 1.16, "Na": 1.04, "O": -1.58, "Si": 2.98}}, "notes_on_the_results": {"caution": ["In these cells, as last relaxed in r²SCAN+rVV10 by our DFT code, boron has only two neighbours within 2 Å at 3 of 33 sites. The learned potential's fast quench often leaves such atoms, which a real glass needn't have. In r²SCAN+rVV10, cells with them typically have a harmonic mode at 1,800 to 2,100 cm⁻¹, which cells without them lack."]}, "run_times": ["r²SCAN+rVV10 relaxation, perturbation theory with a field and Allen–Feldman sums in our DFT code, 6 runs (98 to 102 atoms): 442 to 621 s each on 16 vCPUs (AMD EPYC)."]}